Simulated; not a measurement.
{"formula": "Rh2TeSeBr2", "space_group": "Cm", "property": "electric field gradients and quadrupole couplings", "method": {"name": "r²SCAN+rVV10", "program": "dft", "known_error": "In our tests on 74 crystals, 83 quadrupole couplings of various elements lay typically 10% from the measured ones, and within 25% four times in five, though small ones can be far off."}, "notes": ["The gradients are for atoms at rest. Vzz is the tensor's principal value of largest size. A coupling is the size of eQVzz/h, for the isotope's tabulated quadrupole moment Q (Stone, IAEA, INDC(NDS)-0833, 2021). A site's number counts its element's sites in the structure's order.", "Spin–orbit coupling is left out, which can move the gradients at and beside Te. In our tests it moved some heavy elements' by next to nothing, and Bi's in Bi₂Se₃ by over half."], "caution": "Some of these results are doubtful; see the notes after them.", "values": {"sites": {"Rh1": {"Vzz_1e21_V_per_m2": -1.54, "asymmetry": 0.12}, "Rh2": {"Vzz_1e21_V_per_m2": 2.82, "asymmetry": 0.84}, "Te": {"Vzz_1e21_V_per_m2": -16.9, "asymmetry": 0.61}, "Se": {"Vzz_1e21_V_per_m2": -9.39, "asymmetry": 0.82}, "Br1": {"Vzz_1e21_V_per_m2": 11.1, "asymmetry": 0.13, "Vzz_axis": "at 45° to its shortest bond (to Rh)", "isotope": "79Br", "quadrupole_coupling_size_MHz": 82.6, "highest_NQR_line_MHz": 41.4}, "Br2": {"Vzz_1e21_V_per_m2": 9.78, "asymmetry": 0.5, "Vzz_axis": "at 50° to its shortest bond (to Rh)", "isotope": "79Br", "quadrupole_coupling_size_MHz": 73.0, "highest_NQR_line_MHz": 38.0}}}, "structure": {"cell": {"a": 13.274, "b": 3.641, "c": 6.663, "beta": 117.08}, "sites": [["Rh", "2a", 0, 0, 0], ["Rh", "2a", 0.4974, 0, 0.4854], ["Te", "2a", 0.6173, 0, 0.2741], ["Se", "2a", 0.8984, 0, 0.2261], ["Br", "2a", 0.1178, 0, 0.7797], ["Br", "2a", 0.3704, 0, 0.7013]], "relaxed_in": "r²SCAN+rVV10", "starting_structure": "a calculated one from the Open Quantum Materials Database"}, "ground_state": {"method": "r²SCAN+rVV10", "program": "dft", "energy_above_hull_meV_per_atom": 11, "magnetic_order": "none"}, "notes_on_the_results": {"notes": ["By Löwdin's projections, Br1's p orbital along the axis of Vzz holds 1.71 electrons, and the two across it 1.79 each on average; Br2's p orbital along the axis of Vzz holds 1.74 electrons, and the two across it 1.81 each on average. These counts move charge from anions to cations, so they compare only between sites with like neighbours, and to about 0.03 electron. In our tests an imbalance of under 0.2 electron followed the gradient poorly.", "Where the asymmetry is near 1, Vzz's sign and axis say little.", "The remaining notes are on the crystal's structure and ground state.", "In our tests on compounds of Rh, Ir, Pd, Pt or Au with oxygen or a halogen, so narrow a gap in r²SCAN+rVV10 was typically 45 to 65% narrower than HSE06's, which may itself be too wide."]}, "run_times": {"this_property": ["r²SCAN+rVV10 single point with electric field gradients (6 atoms, 288 k-points): 32 s on 4 vCPUs (Intel Xeon).", "r²SCAN+rVV10 single point (6 atoms, 288 k-points): 43 s on 4 vCPUs (Intel Xeon).", "Together these used 5.0 vCPU-minutes."]}}